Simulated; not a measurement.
{"formula": "Mg4(CN2)N2", "space_group": "Pnma", "property": "surface energy and band edges", "of": {"face": "(1 0 2)", "termination": "N (out of MgCN5), with C (out of MgC) at 1.12 Å, Mg (out of MgC) at 1.53 Å, Mg at 2.04 Å, MgN at 2.24 Å, MgCN4 (out of MgCN5) at 2.48 Å and 2 N at 3.12 Å beneath it as cut"}, "method": {"name": "r²SCAN on a slab, with HSE06 for the band edges that are marked so", "program": "dft", "known_error": "In our tests on ten faces, ionisation energies were on average 0.4 eV off in HSE06 and 0.8 in r²SCAN, and up to 1.1 and 1.7 too low (MgO), and seven faces' affinities 0.3 and 0.4 eV off on average, and up to 0.9 and 1.2; the surface energy is untested."}, "notes": ["The band edges given are the crystal's own.", "The surface stress is rough: in our test on one face of a metal, it went from 0.8 to 1.9 N/m with the mesh and the thickness.", "The cut isn't flat, but goes round some atoms.", "The cut breaks 23.8 Mg–N (2.11 to 2.49 Å) bonds per nm², for the two new faces together.", "The slab is bare and stoichiometric. A learned potential (PET-OMat) chose its cut and starting positions, from which r²SCAN relaxed it, with its middle held. A reconstruction may have been missed.", "The remaining notes are on the crystal's structure and ground state.", "The gap in r²SCAN is typically 20 to 30% too narrow, by our tests."], "caution": "Some of these results are doubtful; see the notes after them.", "values": {"surface_energy_J_per_m2": 1.25, "ionisation_energy_eV": 4.44, "electron_affinity_eV": 1.91, "ionisation_energy_hse06_eV": 4.82, "electron_affinity_hse06_eV": 1.59, "work_function_eV": 3.83, "gap_at_face_eV": 0.0, "tensile_surface_stress_averaged_over_directions_N_per_m": -0.1, "outer_atoms_move_out_from_slab_middle_A": {"N": -1.69}}, "structure": {"cell": {"a": 10.144, "b": 3.172, "c": 12.455}, "sites": [["Mg", "4c", 0.1062, 0.25, 0.0495], ["Mg", "4c", 0.1451, 0.25, 0.6376], ["Mg", "4c", 0.3641, 0.25, 0.3405], ["Mg", "4c", 0.3834, 0.25, 0.7377], ["C", "4c", 0.1186, 0.25, 0.4255], ["N", "4c", 0.0181, 0.25, 0.3697], ["N", "4c", 0.0193, 0.25, 0.8871], ["N", "4c", 0.2216, 0.25, 0.4768], ["N", "4c", 0.2438, 0.25, 0.2022]], "relaxed_in": "r²SCAN", "starting_structure": "a calculated one from the Alexandria database", "slab": {"atoms": 108, "thickness_A": 15.9, "surface_cell": {"a": 3.17, "b": 23.81, "gamma": 90.0}}}, "ground_state": {"method": "r²SCAN", "program": "dft", "energy_above_hull_meV_per_atom": 77, "magnetic_order": "none"}, "notes_on_the_results": {"notes": ["Relaxing moves N atoms by up to 1.9 Å, so the values are of a face that has rearranged, and may no longer end as it was cut.", "Relaxed in a learned potential, the crystal itself gains a little by distorting, which may have lowered this surface energy by up to 0.11 J/m².", "The face has states of its own at the Fermi level. Moments or a larger reconstruction could open a gap and lower the energy.", "HSE06 was run on a mesh that is coarse for a slab with no gap, so its band edges are less sure."]}, "run_times": {"this_property": ["The learned potential PET-OMat, first guess at the structure, which DFT may not use (36 atoms): 11 s on 4 vCPUs (AMD EPYC).", "The learned potential PET-OMat, screening and relaxations of candidate slabs, 4 runs: from 1.8 min (at most 128 atoms, 1 face) to 16 min (at most 200 atoms, 8 faces) on 16 vCPUs, summing to 31 min.", "r²SCAN relaxation in a fixed cell (36 atoms, 12 k-points, cell with vacuum, 6 steps): 12 s on 16 vCPUs (AMD EPYC).", "r²SCAN relaxation in a fixed cell (144 atoms, 4 k-points, cell with vacuum, 6 steps): 6 s on one H100 GPU.", "r²SCAN single point, 5 runs: from 14 s (36 atoms, 81 k-points) to 5.5 min (144 atoms, 4 k-points, cell with vacuum) on 4 vCPUs, summing to 8.9 min.", "r²SCAN relaxation in a fixed cell, 5 runs (cell with vacuum): from 32 s (72 atoms, 21 k-points, 6 steps) to 2.6 min (108 atoms, 24 k-points, 7 steps) on 16 vCPUs (AMD EPYC), summing to 7.4 min.", "r²SCAN single point, 6 runs (cell with vacuum): from 20 s (72 atoms, 7 k-points) to 2.2 min (108 atoms, 54 k-points) on 16 vCPUs (AMD EPYC), summing to 6.6 min.", "r²SCAN single point (36 atoms, 12 k-points, cell with vacuum): 28 s on 4 vCPUs (AMD EPYC).", "r²SCAN single point with band energies, 3 runs (cell with vacuum): from 64 s (72 atoms, 27 k-points, bands at 23 k-points) to 3.1 min (216 atoms, 4 k-points, bands at 12 k-points) on 16 vCPUs (AMD EPYC), summing to 6.8 min.", "r²SCAN single point with band energies (36 atoms, 24 k-points, bands at 1 k-point): 18 s on 4 vCPUs (AMD EPYC).", "HSE06 single point with band energies (36 atoms, 24 k-points, bands at 4 k-points): 35 s on 16 vCPUs (AMD EPYC).", "HSE06 single point, 3 runs (cell with vacuum): from 66 s (36 atoms, 12 k-points) to 3.4 min (72 atoms, 7 k-points) on 16 vCPUs (AMD EPYC), summing to 7.4 min.", "Together these used 17 vCPU-hours and 6 s of an H100.", "These runs were for 3 cuts of its faces together."]}}